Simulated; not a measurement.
{"formula": "La4MgPt", "space_group": "F-43m", "property": "plasma frequency and Fermi velocity", "method": {"name": "r²SCAN", "program": "The DFT code and BoltzTraP2 26.3.1", "known_error": "In our tests on 28 metals, its plasma frequencies missed the measured ones by 13% in the median and were mostly too high, most of all in the magnets Fe and FeSn, at 1.7 and 2.6 times the measured."}, "notes": ["BoltzTraP2 interpolated the bands from 195 irreducible k-points. The sums over the Fermi surface are at 300 K, without spin–orbit coupling. The plasma frequency is Drude's, unscreened. All electrons are taken to have one mean free path λ, which isn't calculated. Correlations that make electrons heavier are left out."], "values": {"plasma_frequency_eV": 1.37, "rms_fermi_velocity_1e5_m_per_s": 1.52, "resistivity_times_mean_free_path_1e-16_ohm_m2": 43.8}, "structure": {"cell": {"a": 14.536}, "sites": [["La", "16e", 0.0969, 0.0969, 0.0969], ["La", "24f", 0.3133, 0, 0], ["La", "24g", 0.5588, 0.25, 0.25], ["Mg", "16e", 0.328, 0.328, 0.328], ["Pt", "16e", 0.8925, 0.8925, 0.8925]], "relaxed_in": "r²SCAN", "starting_structure": "a calculated one from the Alexandria database"}, "ground_state": {"method": "r²SCAN", "program": "dft", "energy_above_hull_meV_per_atom": 0, "magnetic_order": "none"}, "notes_on_the_results": {"notes": ["On their own k-mesh, these sums have 1.00 states per eV and atom at the Fermi level."]}, "run_times": {"this_property": ["r²SCAN single point with band energies, 9 runs (24 atoms, 4×4×4 k-mesh): from 21 s (bands at 10 k-points) to 4.8 min (bands at 320 k-points) on 16 vCPUs, summing to 24 min.", "BoltzTraP2, band interpolation and Boltzmann transport, 5 runs (24 atoms, 16 bands): from 4 s (10 irreducible k-points) to 8 s (195 irreducible k-points) on 4 vCPUs (AMD EPYC), summing to 26 s.", "Together these used 6.5 vCPU-hours."]}}